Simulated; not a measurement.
{"material": "amorphous SiO₂/largely crystalline HfO₂ with an oxide layer of 75% Ba and 25% Ga", "family": "dipole layers between amorphous silica and largely crystalline hafnia", "design": {"dopant": "Ba", "codopant": "Ga", "share": 25}, "added_cations_1e14_per_cm2": {"Ba": 5.44, "Ga": 1.81}, "method": "Learned potentials made this structure. NEP89 quenched the two films, and PET-MAD relaxed them, and then, with every mass set to 25 u, melted the middle of the stack at 5000 K, held it at 3200 K for 4.5 ps, cooled it to 1400 K in 9 ps and then to 100 K, and relaxed it. r²SCAN at 500 eV (PAW, Γ point, dipole correction) then relaxed it for up to 12 steps, towards 0.12 eV/Å. Atoms tagged 0 stayed where the potentials put them, and those tagged 2 moved as one body. The undoped stacks' and crystalline oxides' values were calculated beforehand in the DFT code, with the same PAW files. A threshold shift is the vacuum step of a blank, which is the same stack with a layer of HfO₂, less this stack's.", "check_against_measurements": "This method missed its check: for six elements, differences between mean shifts were 0.32 V off, where 0.25 was allowed and predicting no change gives 0.44. That supports a large change's direction, and not its size. The other quantities are unchecked. No measured shift was compared for Ba. No measured shift was compared for Ga.", "limits": "There is no silicon channel, gate metal or fixed charge, and the layer was put at the interface by hand. The potentials have no explicit long-range electrostatics. PET-MAD's energies favour large dipoles more than r²SCAN's do, so it probably exaggerates differences between layers. The slab's free faces can set its gap. The melt's height is fixed by an assumed volume for each oxide, which the added thickness mostly repeats.", "note": "This is one small glass. Its step scatters from glass to glass by 0.6 to 1.2 V, depending on the layer, so only the mean of many is a prediction. A state's shares are as the DFT code divides it among the atoms, and another division would give other shares.", "zero_of_the_shifts": "The blank only adds HfO₂ to HfO₂, which should shift nothing, yet its vacuum step lies 0.26 ± 0.05 V from that of the stack with no layer, for an unknown cause. So the zero of these shifts is unsure by about that much, and those from the blank were mostly more negative than the measured ones.", "threshold_shift_of_all_cells_V": {"mean": -0.986, "standard_error": 0.088, "cells": 128, "mean_from_the_stack_with_no_layer": -0.721}, "r2SCAN": {"vacuum_step_hafnia_less_silica_eV": 2.116, "slab_gap_eV": 1.957, "highest_filled_state_shares": {"O": 0.95, "Si": 0.0, "Hf": 0.05, "Ba": 0.0, "Ga": 0.0}, "lowest_empty_state_shares": {"O": 0.63, "Si": 0.26, "Hf": 0.0, "Ba": 0.11, "Ga": 0.0}, "threshold_shift_V": -3.617, "largest_force_left_eV_per_angstrom": 0.06, "dopants": {"Ba": {"effective_coordination_number": 5.46, "oxygen_bond_angstrom": 2.722, "share_of_its_oxygens_on_Si": 0.68, "share_of_its_oxygens_on_Hf": 0.46}, "Ga": {"effective_coordination_number": 3.83, "oxygen_bond_angstrom": 1.838, "share_of_its_oxygens_on_Si": 0.12, "share_of_its_oxygens_on_Hf": 0.88}}, "Si_O_Si_bridges": 41, "oxygens_on_one_Si": 14, "O_O_bonds": 0}, "structure_from_the_learned_potentials": {"cell_angstrom": [10.5, 10.5, 29.0], "elements": "O Si O O O O Si O O O Si O O O Si O O Si O Si O Si O O O Si O Si Si O Si Si O O O O Si O O O O O Si O O O O O Si Si Si Si O O O O O O O O Si O O Si Si Si O O Si O Si O O Hf O Hf Hf Hf Hf O Hf O Hf Hf O O Hf O Hf O Hf O Hf O O Hf O O O Hf O Hf O O O O O O O O O O Hf O O O O O O O O O O O Hf Hf Hf O Hf O O Hf O O O O Hf O Hf O Hf O O O Ba O O O O Ba Ga O Ba O Ba Ba O O Ba Ga O", "tags": "01010000100110100100010101110100001000111101111011010101101111101001001111221122122112121211222211111221222112212122211112221221111212111222212111111111111111111", "positions_angstrom": [[2.121, 7.28, 5.093], [6.727, 9.131, 9.754], [10.264, 1.556, 7.828], [9.361, 10.445, 14.623], [2.691, 8.242, 7.583], [8.355, 8.876, 6.648], [4.831, 10.38, 5.977], [0.05, 10.174, 5.867], [1.283, 1.145, 15.099], [6.27, 8.581, 8.216], [0.687, 0.964, 6.604], [1.872, 6.652, 12.308], [9.986, 0.343, 11.201], [10.127, 7.461, 5.464], [9.237, 3.811, 10.816], [0.096, 8.623, 7.88], [5.405, 4.219, 6.243], [4.945, 5.56, 10.069], [1.073, 3.748, 7.433], [0.381, 2.865, 8.587], [3.674, 9.359, 5.398], [4.367, 3.102, 11.854], [3.021, 3.514, 5.57], [7.724, 0.569, 12.646], [0.8, 4.905, 5.109], [9.58, 4.585, 16.882], [7.457, 10.211, 20.194], [0.259, 10.45, 15.503], [0.868, 6.426, 5.677], [4.682, 3.972, 10.442], [1.425, 3.586, 5.858], [3.498, 0.993, 8.2], [4.831, 1.484, 5.503], [4.603, 10.494, 7.569], [7.57, 0.101, 9.944], [6.742, 6.724, 6.486], [9.913, 8.779, 6.418], [4.023, 2.496, 7.802], [3.444, 0.66, 9.749], [1.4, 2.423, 9.742], [7.654, 7.945, 10.377], [4.821, 3.776, 13.18], [6.857, 8.356, 6.73], [9.622, 3.675, 9.222], [1.804, 4.872, 10.285], [8.252, 2.489, 11.006], [3.724, 6.547, 10.309], [1.055, 6.288, 7.296], [2.171, 6.378, 10.795], [7.617, 6.611, 11.386], [1.317, 7.613, 8.186], [8.007, 0.854, 14.232], [0.813, 2.128, 5.455], [7.885, 6.942, 12.88], [2.126, 0.716, 7.347], [3.432, 10.227, 12.319], [2.707, 2.97, 11.959], [6.137, 9.443, 5.734], [5.059, 1.655, 11.404], [1.364, 7.409, 9.783], [4.304, 0.18, 11.099], [0.072, 3.596, 11.73], [6.144, 5.992, 11.014], [5.452, 5.758, 6.856], [8.5, 0.782, 11.232], [3.242, 7.932, 6.065], [4.287, 6.706, 6.25], [5.36, 9.544, 10.539], [4.372, 2.923, 6.258], [5.309, 5.519, 8.463], [1.528, 3.452, 10.988], [8.534, 5.247, 10.938], [4.384, 10.207, 20.209], [9.465, 3.53, 19.7], [2.592, 3.293, 21.886], [4.343, 4.707, 22.372], [2.784, 9.643, 19.197], [9.426, 0.323, 18.995], [4.342, 9.954, 22.385], [6.097, 5.819, 22.091], [4.555, 7.341, 17.074], [9.591, 3.289, 21.89], [0.842, 4.704, 22.372], [2.48, 5.872, 19.716], [4.247, 2.404, 19.924], [2.592, 0.567, 22.089], [9.836, 7.116, 19.227], [4.341, 8.58, 23.857], [2.27, 2.566, 19.905], [7.838, 3.332, 23.844], [7.275, 2.038, 16.664], [5.61, 1.356, 17.882], [9.593, 2.038, 23.474], [2.592, 8.541, 21.902], [4.339, 3.335, 23.842], [0.843, 9.952, 22.385], [7.526, 6.914, 19.483], [2.823, 6.685, 16.058], [0.927, 4.219, 20.339], [1.373, 2.102, 16.967], [3.088, 9.201, 17.107], [7.844, 4.705, 22.375], [0.842, 6.139, 23.902], [8.271, 1.908, 19.82], [4.343, 0.896, 23.902], [6.09, 3.294, 21.888], [6.09, 8.542, 21.902], [2.571, 1.122, 18.403], [7.953, 4.654, 20.363], [0.843, 0.895, 23.903], [0.845, 3.333, 23.842], [5.787, 3.327, 16.175], [2.593, 7.286, 23.481], [4.311, 5.234, 20.38], [7.848, 6.138, 23.905], [9.592, 0.562, 22.094], [6.094, 0.567, 22.091], [6.269, 3.479, 18.97], [0.476, 3.862, 16.38], [0.877, 8.989, 15.131], [0.953, 10.041, 20.054], [9.594, 5.817, 22.087], [9.591, 8.538, 21.9], [4.342, 6.14, 23.901], [6.082, 1.503, 19.865], [7.841, 9.952, 22.387], [6.093, 2.043, 23.472], [0.893, 6.856, 20.339], [4.567, 3.294, 17.757], [0.424, 7.501, 17.655], [0.197, 0.247, 17.102], [2.593, 2.043, 23.471], [5.928, 8.578, 17.904], [2.591, 5.819, 22.086], [3.161, 2.699, 16.278], [8.664, 3.325, 17.452], [6.188, 5.366, 19.626], [7.843, 0.893, 23.907], [9.594, 7.285, 23.481], [0.843, 8.58, 23.857], [6.094, 7.288, 23.483], [3.239, 7.531, 19.0], [7.838, 8.579, 23.858], [5.673, 7.229, 15.509], [7.927, 8.315, 16.009], [2.659, 4.033, 18.547], [5.087, 5.508, 17.866], [9.819, 5.21, 18.422], [0.311, 2.124, 18.925], [2.375, 4.766, 14.546], [1.698, 8.04, 16.522], [8.198, 0.497, 17.495], [4.141, 0.408, 15.265], [8.882, 5.627, 15.922], [6.767, 5.073, 14.452], [6.541, 2.523, 9.088], [6.763, 0.349, 15.143], [8.203, 2.358, 14.773], [1.022, 9.213, 12.372], [7.06, 8.683, 19.296], [8.961, 8.853, 18.72]]}, "structure_after_r2SCAN": {"cell_angstrom": [10.5, 10.5, 29.0], "elements": "O Si O O O O Si O O O Si O O O Si O O Si O Si O Si O O O Si O Si Si O Si Si O O O O Si O O O O O Si O O O O O Si Si Si Si O O O O O O O O Si O O Si Si Si O O Si O Si O O Hf O Hf Hf Hf Hf O Hf O Hf Hf O O Hf O Hf O Hf O Hf O O Hf O O O Hf O Hf O O O O O O O O O O Hf O O O O O O O O O O O Hf Hf Hf O Hf O O Hf O O O O Hf O Hf O Hf O O O Ba O O O O Ba Ga O Ba O Ba Ba O O Ba Ga O", "tags": "01010000100110100100010101110100001000111101111011010101101111101001001111221122122112121211222211111221222112212122211112221221111212111222212111111111111111111", "positions_angstrom": [[2.121, 7.28, 5.093], [6.764, 9.13, 9.744], [10.264, 1.556, 7.828], [9.429, 10.283, 14.429], [2.691, 8.242, 7.583], [8.355, 8.876, 6.648], [4.831, 10.38, 5.977], [0.05, 10.174, 5.867], [1.316, 0.956, 14.918], [6.27, 8.581, 8.216], [0.687, 0.964, 6.604], [1.858, 6.661, 12.289], [10.081, 0.37, 10.996], [10.127, 7.461, 5.464], [9.242, 3.799, 10.807], [0.096, 8.623, 7.88], [5.405, 4.219, 6.243], [4.944, 5.555, 10.072], [1.073, 3.748, 7.433], [0.381, 2.865, 8.587], [3.674, 9.359, 5.398], [4.371, 3.096, 11.823], [3.021, 3.514, 5.57], [7.804, 0.432, 12.493], [0.8, 4.905, 5.109], [9.637, 4.448, 16.713], [7.46, 10.05, 19.992], [0.305, 10.265, 15.355], [0.868, 6.426, 5.677], [4.68, 3.962, 10.402], [1.425, 3.586, 5.858], [3.498, 0.993, 8.2], [4.831, 1.484, 5.503], [4.603, 10.494, 7.569], [7.625, 0.082, 9.832], [6.742, 6.724, 6.486], [9.913, 8.779, 6.418], [4.023, 2.496, 7.802], [3.465, 0.653, 9.737], [1.426, 2.429, 9.708], [7.676, 7.928, 10.34], [4.823, 3.828, 13.105], [6.857, 8.356, 6.73], [9.642, 3.696, 9.207], [1.812, 4.862, 10.282], [8.284, 2.453, 10.95], [3.718, 6.537, 10.288], [1.055, 6.288, 7.296], [2.171, 6.37, 10.793], [7.628, 6.605, 11.377], [1.317, 7.613, 8.186], [8.072, 0.704, 14.097], [0.813, 2.128, 5.455], [7.918, 6.947, 12.854], [2.126, 0.716, 7.347], [3.451, 10.188, 12.28], [2.72, 2.923, 11.915], [6.137, 9.443, 5.734], [5.078, 1.657, 11.37], [1.362, 7.391, 9.767], [4.33, 0.172, 11.092], [0.082, 3.569, 11.706], [6.153, 6.003, 10.984], [5.452, 5.758, 6.856], [8.582, 0.742, 11.118], [3.242, 7.932, 6.065], [4.287, 6.706, 6.25], [5.408, 9.571, 10.514], [4.372, 2.923, 6.258], [5.309, 5.519, 8.463], [1.538, 3.439, 10.977], [8.516, 5.217, 10.913], [4.377, 9.998, 20.006], [9.487, 3.362, 19.5], [2.597, 3.11, 21.667], [4.348, 4.524, 22.153], [2.774, 9.42, 19.038], [9.443, 0.134, 18.836], [4.347, 9.771, 22.167], [6.102, 5.636, 21.873], [4.57, 7.166, 16.919], [9.596, 3.106, 21.671], [0.847, 4.522, 22.153], [2.472, 5.659, 19.53], [4.262, 2.22, 19.704], [2.597, 0.384, 21.871], [9.834, 6.957, 19.082], [4.346, 8.398, 23.638], [2.287, 2.348, 19.731], [7.843, 3.149, 23.626], [7.317, 1.887, 16.533], [5.662, 1.167, 17.698], [9.598, 1.856, 23.255], [2.596, 8.358, 21.683], [4.344, 3.152, 23.624], [0.848, 9.77, 22.167], [7.505, 6.736, 19.266], [2.83, 6.499, 15.93], [0.946, 4.034, 20.126], [1.399, 1.914, 16.811], [3.104, 8.995, 16.95], [7.849, 4.522, 22.157], [0.847, 5.956, 23.684], [8.274, 1.74, 19.593], [4.348, 0.713, 23.684], [6.094, 3.112, 21.669], [6.095, 8.359, 21.684], [2.588, 0.906, 18.224], [7.98, 4.489, 20.142], [0.848, 0.712, 23.685], [0.85, 3.15, 23.624], [5.802, 3.12, 15.982], [2.598, 7.103, 23.262], [4.313, 4.999, 20.148], [7.853, 5.956, 23.687], [9.597, 0.379, 21.876], [6.099, 0.384, 21.873], [6.299, 3.299, 18.756], [0.51, 3.687, 16.206], [0.896, 8.796, 14.971], [0.925, 9.874, 19.859], [9.599, 5.634, 21.869], [9.595, 8.356, 21.682], [4.347, 5.957, 23.682], [6.107, 1.34, 19.7], [7.846, 9.77, 22.169], [6.098, 1.86, 23.254], [0.906, 6.674, 20.152], [4.582, 3.124, 17.591], [0.416, 7.374, 17.509], [0.251, 0.035, 16.944], [2.598, 1.86, 23.253], [5.908, 8.437, 17.739], [2.596, 5.636, 21.868], [3.181, 2.512, 16.1], [8.683, 3.215, 17.263], [6.201, 5.176, 19.436], [7.848, 0.711, 23.688], [9.599, 7.102, 23.262], [0.848, 8.397, 23.638], [6.099, 7.105, 23.264], [3.248, 7.319, 18.827], [7.843, 8.396, 23.64], [5.68, 7.103, 15.346], [7.958, 8.227, 15.911], [2.656, 3.802, 18.344], [5.11, 5.322, 17.657], [9.878, 5.061, 18.244], [0.321, 1.944, 18.724], [2.385, 4.593, 14.49], [1.703, 7.854, 16.38], [8.282, 0.331, 17.268], [4.242, 0.218, 15.313], [8.978, 5.503, 15.741], [6.807, 4.963, 14.436], [6.523, 2.489, 9.129], [6.826, 0.179, 14.969], [8.265, 2.211, 14.607], [1.041, 9.219, 12.352], [7.028, 8.505, 19.144], [8.942, 8.683, 18.557]]}, "run_times": ["melt and quench of 2 cells with the learned potential PET-MAD, 64 runs (161 atoms): 2,061 to 5,702 s each on 4 vCPUs (AMD EPYC, Intel Xeon).", "r²SCAN relaxation, 128 runs (161 atoms): 118 to 1,322 s each on 16 vCPUs (AMD EPYC, Intel Xeon).", "HSE06 single point, 4 runs (161 atoms): 533 to 965 s each on 16 vCPUs (AMD EPYC, Intel Xeon)."]}